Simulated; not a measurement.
{"formula": "HfTiFe2Rh2Al2", "space_group": "P-4m2", "property": "Bader charges", "method": {"name": "r²SCAN, with Bader's analysis of the density", "program": "our DFT code", "known_error": "In our tests on over 100 crystals, our DFT code's and VASP's mean charges of an element differed by 0.01 e in the median, and by about 0.3 e at most, in perchlorates, where our DFT code's match a calculation with all the electrons."}, "notes": ["Sites are numbered by element in the order of the structure's list, and are given only where an element's atoms differ by 0.05 e or more.", "A Bader charge is not an oxidation state: in a salt it's usually smaller, and in an alloy it also counts how the atoms share the space.", "Our own script averages the atoms' charges, and gives any maximum of the density on a bond between two like atoms of a non-metal or metalloid to those atoms.", "The values leave out spin–orbit coupling.", "The remaining notes are on the crystal's structure and ground state.", "r²SCAN puts the magnetic metals Cr, Fe and Co too low in energy beside many of their compounds, so one that has been made can seem unstable, most of all where that element is among its competing phases.", "In an intermetallic compound, boride, carbide or silicide of a transition metal, the gap in r²SCAN can be too wide as well as too narrow."], "values": {"mean_charges_e": {"Hf": 1.56, "Ti": 1.46, "Fe": -0.94, "Rh": -2.26, "Al": 1.7}, "charges_of_unlike_sites_e": {"Al1": 1.6, "Al2": 1.8}, "mean_basin_volumes_Å3": {"Hf": 12.0, "Ti": 9.1, "Fe": 15.5, "Rh": 22.1, "Al": 6.6}}, "structure": {"cell": {"a": 4.258, "c": 6.036}, "sites": [["Hf", "1a", 0, 0, 0], ["Ti", "1c", 0.5, 0.5, 0.5], ["Fe", "2g", 0, 0.5, 0.2594], ["Rh", "2g", 0, 0.5, 0.7417], ["Al", "1b", 0.5, 0.5, 0], ["Al", "1d", 0, 0, 0.5]], "relaxed_in": "r²SCAN", "starting_structure": "a calculated one from the Open Quantum Materials Database"}, "ground_state": {"method": "r²SCAN", "program": "our DFT code", "energy_above_hull_meV_per_atom": 38, "magnetic_order": "none"}, "run_times": {"this_property": ["Our DFT code, r²SCAN single point with Bader charges (8 atoms, 360 k-points): 26 s on 4 vCPUs (AMD EPYC)."]}}